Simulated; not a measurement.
{"fragment": "Mo((CH3)3CN)2(N(CH3)2)2(NH)", "formula": "MoC12H31N5", "face": "β-Mo₂N(001)", "about": "Part of a network of reactions for the thermal atomic layer deposition of Mo2N on itself. The slab was cut from the crystal at rev-vdW-DF2's lattice (a = 4.244, c = 7.987 Å), and is 10.3 Å thick, with its lowest 67% of atoms held and Mo and N outermost. In rev-vdW-DF2 it had the lowest surface energy of 12 endings with the film's own formula, of 8 low-index faces that aren't polar, each in its smallest cell. In rev-vdW-DF2's tests of this slab with Cl, CO and an adatom, a finer k-mesh than the energies' moved an energy of adsorption by up to 0.03 eV (1.3%), a wider cell (where the site was the same) by 0.01 eV (0.4%), and more held layers by 0.01 eV (0.6%), where the percentages are of those energies' mean size. In rev-vdW-DF2 3.5% of the bulk crystal's phonon modes are imaginary, down to 125i cm⁻¹, so it may distort, though this slab didn't. By that functional's static energies this ending would take up more N wherever the film is stable, so a lone fragment here binds to a face that would probably be partly covered. Vibrations are taken on a rigid slab, so by the reduced mass the stretch of a bond to one of its N, other than H's, can be a quarter or more too low. The film is taken to be this form of the crystal, though it may grow in another, or be amorphous.", "method": "Plane-wave PAW DFT. rev-vdW-DF2 made the structures and vibrations, from starts that learned potentials proposed, and r²SCAN+rVV10, optB88-vdW and RPBE are single points on those structures. optB88-vdW is close kin to rev-vdW-DF2, so their agreement shows little, and RPBE has no dispersion, so it binds large fragments too weakly. A star marks what is adsorbed. Each fragment is alone in its cell on a clean face, where a film that grows is crowded and rough. Energies are electronic, with no zero-point energy unless they say so. The slab is Mo108N54, with its lowest 108 atoms held, in a cell of 1.62 nm² by 30 Å, with a dipole correction. Its k-mesh is 2×2 shifted for structures and 2×2 shifted for energies, which are extrapolated from a Gaussian smearing of 0.2 eV. Each energy had a search for lower electronic states. rev-vdW-DF2's also tested for a magnet, and the other methods have spin only where it found one. Free molecules and solids were relaxed in rev-vdW-DF2 too, in cells and meshes of their own, and each method has one cutoff for them and the slab. Atoms count as bonded within 1.22 times the sum of their covalent radii plus 0.1 Å, and hollows of different stacking aren't told apart. Wavenumbers are with the slab held still, so by the reduced mass the stretch of a bond to one of its atoms is too low, by up to about half where that atom is much the lighter.", "search": "The learned potential PET-MAD relaxed 112 starts, which were made by docking it at random sites. It then tried 96 changes to the lowest. Another learned potential relaxed 144 more starts. DFT relaxed 4 of the proposed structures.", "known_errors": ["Against 9 binding energies of H, O and small molecules on Ru, Rh and Ir, derived from measurements, the mean absolute error was 0.33 eV (29% of the mean size) in rev-vdW-DF2, 0.49 (43%) in r²SCAN+rVV10, 0.33 (29%) in optB88-vdW and 0.29 (25%) in RPBE. In rev-vdW-DF2, all of them were too strong. RPBE's error is mostly that of NH₃ and two alkanes, which it binds too weakly or not at all. In rev-vdW-DF2, 7 differences between them of over 0.2 eV (0.61 on average) were 25% off, and 100% had the right sign. So rev-vdW-DF2 missed our pass mark (0.2 eV and 25%, with differences under 50% off and 85% right in sign). Trends between faces are barely tested. No measured case had a halogen, a precursor or a large ligand, or was on Mo or a compound.", "In all 26 whole reactions that were checked against tabulated enthalpies (of metal halides, carbonyls and RuO₄), all four methods put the way from the gaseous precursor to the film too far uphill, by a mean 1.6 to 1.9 eV a molecule (47% to 57% of the mean size). Their spread doesn't show this error, and how it's shared among the steps is unknown.", "A random 75 early fragments were searched again, about three times as hard and from another seed. In rev-vdW-DF2 that found a state over 0.1 eV lower (3% of a mean formation energy) in 6 of them, by at most 0.8 eV. The larger ones among them had had about 50 to 65 starts on PET-MAD, where later ones have 112."], "first_starts_that_became_something_else_on_PET-MAD": {"Mo((CH3)3CN)2(N(CH3)2)(NH)* + N(CH3)2*": 18, "Mo((CH3)3CN)2(N(CH3)2)2* + NH*": 8, "Mo((CH3)3CN)(N(CH3)2)(NH)* + (CH3)3CN* + N(CH3)2*": 2, "Mo((CH3)3CN)2(N(CH3)2)* + HN(CH3)2* + N*": 2, "others": 7}, "formation_energy_eV": {"reaction": "Mo(solid) + 12 CH4(g) + 5 NH3(g) → Mo((CH3)3CN)2(N(CH3)2)2(NH)* + 16 H2(g)", "rev-vdW-DF2": 5.65, "r²SCAN+rVV10": 6.33, "optB88-vdW": 5.0, "RPBE": 12.57, "range": "7.57 eV, 102% of their mean size (1.33 eV without RPBE)", "signs": "agree"}, "in_rev-vdW-DF2": {"bonded": "Mo to 4 Mo and 1 N; N to 1 Mo (×4)", "bonds_to_the_slab_Å": {"Mo1–N(s)": [2.39], "Mo1–Mo(s)": [3.28, 3.33, 3.37, 3.4], "N15–Mo(s)": [2.04], "N34–Mo(s)": [2.25], "N43–Mo(s)": [2.25], "N48–Mo(s)": [1.97]}, "own_bonds_Å": {"C2–C6": 1.54, "C6–C7": 1.55, "C6–C11": 1.55, "Mo1–N15": 2.08, "C6–N15": 1.5, "C16–C20": 1.54, "C20–C21": 1.54, "C20–C25": 1.54, "Mo1–N29": 1.73, "C20–N29": 1.45, "Mo1–N34": 2.23, "C30–N34": 1.47, "N34–C35": 1.47, "Mo1–N43": 2.23, "C39–N43": 1.47, "N43–C44": 1.47, "Mo1–N48": 2.0}, "bader_charge_e": -1.17, "bader_charges_e": {"Mo1": 2.12, "C2": 0.02, "C6": 0.34, "C7": -0.0, "C11": 0.02, "N15": -1.13, "C16": 0.03, "C20": 0.39, "C21": 0.03, "C25": 0.03, "N29": -0.99, "C30": 0.3, "N34": -1.07, "C35": 0.29, "C39": 0.29, "N43": -1.07, "C44": 0.29, "N48": -1.17}, "work_function_eV": {"clean": 4.16, "with_it": 3.06}, "d_band_centre_of_the_bonded_atoms_when_clean_eV": -0.31, "largest_move_of_a_slab_atom_Å": 0.18, "wavenumbers_cm-1": "46 53 60 66 88 93 113 118 138 142 157 178 188 202 208 212 217 220 223 243 254 261 270 271 277 281 284 286 293 299 309 320 326 330 344 360 364 366 401 408 443 467 479 493 500 502 510 523 550 564 596 607 617 751 791 827 856 858 885 896 897 898 900 907 931 977 1003 1005 1006 1009 1012 1045 1051 1098 1103 1108 1112 1117 1139 1168 1170 1184 1185 1191 1195 1224 1295 1315 1338 1340 1342 1348 1356 1368 1371 1375 1393 1396 1400 1406 1414 1420 1423 1428 1431 1433 1435 1437 1439 1442 1446 1446 1447 1449 1459 1467 2652 2746 2797 2810 2850 2875 2878 2880 2887 2894 2943 2946 2950 2951 2959 2971 3011 3015 3018 3020 3020 3021 3023 3025 3027 3030 3036 3039 3051 3055 3370", "poses_and_their_eV_above_it_on_the_structures_mesh": [["Mo to 4 Mo and 1 N; N to 1 Mo (×4)", 0.0], ["Mo to 4 Mo; H to 1 Mo; N to 1 Mo (×4)", 0.0], ["Mo to 4 Mo; N to 1 Mo (×4)", 0.02], ["Mo to 4 Mo; H to 1 Mo (×2); N to 1 Mo (×4); C to 1 Mo", 0.17]], "structure_Å": "Mo1 0.00 0.00 2.30; C2 2.68 -0.34 4.36; H3 2.09 -1.25 4.49; H4 2.06 0.52 4.66; H5 3.55 -0.39 5.04; C6 3.17 -0.18 2.91; C7 4.09 -1.40 2.65; H8 3.55 -2.35 2.68; H9 4.87 -1.45 3.43; H10 4.67 -1.29 1.71; C11 4.04 1.10 2.92; H12 3.51 1.95 3.35; H13 4.39 1.37 1.91; H14 4.95 0.93 3.52; N15 2.04 -0.08 1.92; C16 -0.45 -1.26 6.09; H17 -0.78 -2.16 5.55; H18 0.64 -1.30 6.21; H19 -0.91 -1.27 7.09; C20 -0.87 0.01 5.34; C21 -2.40 0.06 5.21; H22 -2.86 0.07 6.21; H23 -2.72 0.96 4.67; H24 -2.77 -0.82 4.67; C25 -0.38 1.25 6.11; H26 -0.82 1.27 7.11; H27 0.72 1.24 6.21; H28 -0.67 2.18 5.59; N29 -0.30 0.01 4.01; C30 -1.40 -2.81 2.38; H31 -2.27 -2.23 2.05; H32 -1.49 -3.87 2.02; H33 -1.43 -2.89 3.49; N34 -0.15 -2.20 1.92; C35 0.94 -3.00 2.49; H36 0.99 -2.89 3.59; H37 1.89 -2.65 2.06; H38 0.80 -4.08 2.27; C39 -1.22 2.87 2.46; H40 -1.21 2.89 3.57; H41 -2.13 2.36 2.13; H42 -1.25 3.94 2.14; N43 -0.03 2.20 1.93; C44 1.14 2.92 2.47; H45 1.20 2.83 3.57; H46 2.06 2.50 2.03; H47 1.08 4.00 2.24; N48 -1.93 0.05 1.77; H49 -2.70 0.07 2.45; Mo(s) 0.00 2.17 -0.31; Mo(s) -0.02 -2.12 -0.32; N(s) 0.01 0.03 -0.09; Mo(s) 2.22 0.00 -0.11; Mo(s) -2.21 0.04 -0.18"}, "run_times": ["a search for a fragment's poses with the learned potential PET-MAD (211 atoms): 3,140 s on 16 vCPUs (AMD EPYC).", "relaxations with a learned potential, and not DFT (211 atoms): 42 s on one shared H100.", "rev-vdW-DF2 relaxation of a slab, 5 runs (162 to 211 atoms): 446 to 3,738 s each on 16 vCPUs (AMD EPYC, Intel Xeon).", "rev-vdW-DF2 single point on a slab, with a search for lower electronic states, 4 runs (162 to 211 atoms): 199 to 769 s each on 16 vCPUs (AMD EPYC, Intel Xeon).", "r²SCAN+rVV10 single point on a slab, with a search for lower electronic states, 2 runs (162 to 211 atoms): 320 to 519 s each on 16 vCPUs (AMD EPYC, Intel Xeon).", "optB88-vdW single point on a slab, with a search for lower electronic states, 2 runs (162 to 211 atoms): 121 to 226 s each on 16 vCPUs (AMD EPYC, Intel Xeon).", "RPBE single point on a slab, with a search for lower electronic states, 2 runs (162 to 211 atoms): 101 to 182 s each on 16 vCPUs (Intel Xeon).", "rev-vdW-DF2 force constants of an adsorbate by finite differences in the DFT code, 9 runs (211 atoms): 1,896 to 6,557 s each on 16 vCPUs (AMD EPYC, Intel Xeon)."]}